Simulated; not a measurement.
{"fragment": "CH3C(C)(CH2)NH2", "formula": "C4H7N", "face": "Co(0001)", "about": "Part of a network of reactions for the thermal atomic layer deposition of Co on itself. The slab was cut from the crystal at rev-vdW-DF2's lattice (a = 2.478, c = 4.003 Å), and is 6.0 Å thick, with its lowest 50% of atoms held. It's a magnet in rev-vdW-DF2, with up to 1.7 μB on an atom, and the learned potentials that proposed its structures take no spin. In rev-vdW-DF2's tests of this slab with Cl, CO and an adatom, a finer k-mesh than the energies' moved an energy of adsorption by up to 0.02 eV (1.2%), a wider cell (where the site was the same) by 0.01 eV (0.7%), and more held layers by 0.02 eV (0.9%), where the percentages are of those energies' mean size. r²SCAN+rVV10 makes the clean slab a stronger magnet than rev-vdW-DF2 does (1.80 μB an atom against 1.67), and can stand apart on it: counted from CH₄ and H₂, it puts a C atom 0.67 eV higher, against at most 0.13 on the pure metals without spin.", "method": "Plane-wave PAW DFT. rev-vdW-DF2 made the structures and vibrations, from starts that learned potentials proposed, and r²SCAN+rVV10, optB88-vdW and RPBE are single points on those structures. optB88-vdW is close kin to rev-vdW-DF2, so their agreement shows little, and RPBE has no dispersion, so it binds large fragments too weakly. A star marks what is adsorbed. Each fragment is alone in its cell on a clean face, where a film that grows is crowded and rough. Energies are electronic, with no zero-point energy unless they say so. The slab is Co64, with its lowest 32 atoms held, in a cell of 0.85 nm² by 22.5 Å, with a dipole correction. Its k-mesh is 2×2 shifted for structures and 3×3 shifted for energies, which are extrapolated from a Gaussian smearing of 0.2 eV. Each energy had a search for lower electronic states. rev-vdW-DF2's also tested for a magnet, and the other methods have spin only where it found one. Free molecules and solids were relaxed in rev-vdW-DF2 too, in cells and meshes of their own, and each method has one cutoff for them and the slab. Atoms count as bonded within 1.22 times the sum of their covalent radii plus 0.1 Å, and hollows of different stacking aren't told apart. Wavenumbers are with the slab held still, so by the reduced mass the stretch of a bond to one of its atoms is too low, by up to about half where that atom is much the lighter.", "search": "The learned potential PET-MAD relaxed 112 starts, which were made by docking it at random sites. It then tried 96 changes to the lowest. Another learned potential relaxed 144 more starts. DFT relaxed 5 of the proposed structures.", "known_errors": ["Against 9 binding energies of H, O and small molecules on Ru, Rh and Ir, derived from measurements, the mean absolute error was 0.33 eV (29% of the mean size) in rev-vdW-DF2, 0.49 (43%) in r²SCAN+rVV10, 0.33 (29%) in optB88-vdW and 0.29 (25%) in RPBE. In rev-vdW-DF2, all of them were too strong. RPBE's error is mostly that of NH₃ and two alkanes, which it binds too weakly or not at all. In rev-vdW-DF2, 7 differences between them of over 0.2 eV (0.61 on average) were 25% off, and 100% had the right sign. So rev-vdW-DF2 missed our pass mark (0.2 eV and 25%, with differences under 50% off and 85% right in sign). Trends between faces are barely tested. No measured case had a halogen, a precursor or a large ligand, or was on Mo or a compound.", "A random 75 early fragments were searched again, about three times as hard and from another seed. In rev-vdW-DF2 that found a state over 0.1 eV lower (3% of a mean formation energy) in 6 of them, by at most 0.8 eV. The larger ones among them had had about 50 to 65 starts on PET-MAD, where later ones have 112."], "first_starts_that_became_something_else_on_PET-MAD": {"CH3C(NH2)CH2C*": 3, "CH3C(NH2)CCH* + H*": 2, "cyclo[C(CH3)(NH2)CCH2]*": 2, "CH3C(NH2)CC* + 2 H*": 2, "others": 2}, "formation_energy_eV": {"reaction": "4 CH4(g) + NH3(g) → CH3C(C)(CH2)NH2* + 6 H2(g)", "rev-vdW-DF2": 3.52, "r²SCAN+rVV10": 4.3, "optB88-vdW": 3.63, "RPBE": 5.69, "range": "2.17 eV, 51% of their mean size (0.78 eV without RPBE)", "signs": "agree"}, "in_rev-vdW-DF2": {"bonded": "C to 3 Co; C to 2 Co; N to 1 Co", "bonds_to_the_slab_Å": {"C1–Co(s)": [1.85, 1.86, 1.89], "C3–Co(s)": [2.06, 2.27], "N10–Co(s)": [2.12]}, "own_bonds_Å": {"C1–C2": 1.53, "C2–C3": 1.57, "C2–C6": 1.52, "C2–N10": 1.5}, "bader_charge_e": -0.75, "bader_charges_e": {"C1": -0.57, "C2": 0.34, "C3": -0.32, "C6": 0.02, "N10": -0.97}, "work_function_eV": {"clean": 5.21, "with_it": 3.91}, "d_band_centre_of_the_bonded_atoms_when_clean_eV": -1.39, "moment_of_the_cell_μB": {"clean": 106.89, "with_it": 104.29}, "largest_move_of_a_slab_atom_Å": 0.14, "wavenumbers_cm-1": "102 137 165 234 253 269 344 419 448 502 529 573 598 622 742 857 901 954 989 1001 1046 1141 1156 1212 1330 1348 1423 1439 1556 2719 2912 2928 2999 3014 3314 3394", "poses_and_their_eV_above_it_on_the_structures_mesh": [["C to 3 Co; C to 2 Co; N to 1 Co", 0.0], ["C to 3 Co; C to 2 Co; N to 1 Co", 0.12], ["C to 3 Co; C to 2 Co; N to 1 Co", 0.31], ["C to 3 Co; C to 2 Co", 0.33], ["C to 3 Co; C to 1 Co; N to 1 Co", 0.36]], "structure_Å": "C1 0.00 0.00 1.15; C2 0.44 0.96 2.25; C3 0.01 2.38 1.74; H4 0.78 3.13 2.04; H5 -0.94 2.70 2.21; C6 -0.09 0.62 3.64; H7 0.25 -0.38 3.94; H8 -1.19 0.61 3.62; H9 0.24 1.37 4.38; N10 1.94 0.98 2.18; H11 2.32 0.08 2.47; H12 2.33 1.71 2.80; Co(s) -1.36 -0.83 0.13; Co(s) 1.14 -0.90 -0.01; Co(s) -0.16 1.40 -0.07; Co(s) 1.10 3.45 0.05; Co(s) 2.40 1.26 0.12"}, "run_times": ["a search for a fragment's poses with the learned potential PET-MAD (76 atoms): 403 s on 16 vCPUs (Intel Xeon).", "relaxations with a learned potential, and not DFT (76 atoms): 22 s on one shared H100.", "rev-vdW-DF2 relaxation of a slab, 6 runs (64 to 76 atoms): 82 to 510 s each on 16 vCPUs (AMD EPYC, Intel Xeon).", "rev-vdW-DF2 single point on a slab, with a search for lower electronic states, 3 runs (64 to 76 atoms): 138 to 571 s each on 16 vCPUs (Intel Xeon).", "r²SCAN+rVV10 single point on a slab, with a search for lower electronic states, 2 runs (64 to 76 atoms): 241 to 1,007 s each on 16 vCPUs (AMD EPYC, Intel Xeon).", "optB88-vdW single point on a slab, with a search for lower electronic states, 2 runs (64 to 76 atoms): 245 to 277 s each on 16 vCPUs (Intel Xeon).", "RPBE single point on a slab, with a search for lower electronic states, 2 runs (64 to 76 atoms): 124 to 137 s each on 16 vCPUs (AMD EPYC).", "rev-vdW-DF2 force constants of an adsorbate by finite differences in the DFT code, 2 runs (76 atoms): 761 to 1,212 s each on 16 vCPUs (AMD EPYC, Intel Xeon)."]}